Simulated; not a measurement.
{"series": "N atoms in place of O in amorphous In–Ga–Zn oxides in which Zn is 1/5 of the cations", "what_changes": "how much of the rest is Ga, in place of In, and the rate of cooling where the members' names differ in it", "about": "These values are gathered from the members' own records, and the series may have further members that aren't given here. A pair of members is compared in the methods that have both. The methods disagree on it if two put it in opposite orders, each by more than any stated margin, and it's otherwise too close to tell if one is within that margin. Signs are counted likewise. A percentage is null where the mean size is within the margin. Agreement between methods doesn't show that they're right.", "quantities": [{"quantity": "the mean over sites of the level (+1/−1) from the conduction edge, in eV", "methods_and_checks": ["Plane-wave PAW DFT in our DFT code, in periodic amorphous cells of about 72 metal atoms that a learned potential quenched and r²SCAN relaxed. r²SCAN found the structures, and the hybrids are single points there. DD-PBE0 has 1/ε∞ of exact exchange, and HISS is a double range-separated hybrid. Each site is an O that was chosen at random, apart from its cell's others. \"HSE06, relaxed\" is no single point, but has each structure converged again in HSE06. At each charge DFT relaxed starting structures about the site. Where a first round of those gave a form of the wanted sort, with an even number of electrons, a learned potential proposed more. The lowest form of that sort was taken, which needn't be the lowest in the cell. Where hops were searched, it then settled, step by step, into any lower minimum that it reaches with its charge kept, either over less than 0.2 eV or, if that minimum is no hop away, by a way no higher than its lowest hop. The film wasn't annealed about it. At −1 it's the ion N³⁻ at the chosen O's site, or within 2.5 Å of it. At 0 that N has one hole, and at +1 it's bonded to a neighbouring O, wherever the two then lie. A lone N with two holes, or one that is bonded to several O, wasn't searched. A single hole counts as trapped if two atoms have at least 0.45 of its spin in r²SCAN, by Hirshfeld's moments. r²SCAN tends to spread a hole, and to distort the film too little about it. It may find none where a hybrid would, and the hybrids' single points may bind one too weakly. That, or a missed form, would make the correlation energy U too low. A formation energy has the Fermi level at the same method's conduction edge, counts N from ½N₂ and O from ½O₂ at rest, and has Kumagai and Oba's correction for a charge's images. A level (q/q′) is the Fermi level at which those charges' lowest forms tie. Unless they say otherwise, levels are counted from the same method's conduction edge in the perfect cell, with its atoms at rest, so a positive one is in the band. The valence edge is that cell's highest filled level, and a level under it means that the holes would rather be in the band. Two charges' forms may lie at different places, and what is calculated from both then includes the energy of that move. A site that has no such form, as one that traps nothing, has no value. Two sites that lead to one form count once. The methods share their sites, so they can agree on a difference that is only the sites' scatter. At 30 sites of ten such defects in three compositions, r²SCAN's search was repeated with up to twice the starts and other random shakes. Of their 55 forms, 51 kept their energy within 0.05 eV. The other four differed by 0.3 to 0.5 eV (20 to 35% of r²SCAN's mean gap), two each way, so a search can miss a lower form. In cells four times as large, relaxed again in r²SCAN at the lower cutoff and with no new search, 55 formation energies moved by 0.13 eV, and 39 levels by 0.12 (root mean squares; both about 9% of that gap). Those of charged added O, of two holes and of two trapped electrons moved by up to 0.5. At the same structures, 16 r²SCAN levels differed in VASP by 0.04 eV, and 47 formation energies by 0.08 (root mean squares; 3 and 6% of that gap). From each method's conduction edge, 27 two-electron levels of added O, and of N, F or Cl in an O's place, lay on average 0.60 eV higher in r²SCAN than in the RPA with G₀W₀'s edge, and 0.42 higher in HSE06 (20 and 14% of G₀W₀'s gap). DD-PBE0's and HISS's differed from the RPA's by 2 and 4% of it (root mean squares). No energy or level of this defect in an amorphous film was compared with a measurement, so those and their trends with composition are unchecked. In crystals, the enthalpies of making Zn₃N₂, GaN and InN from their metals' oxides and N₂, with O₂ given off, were compared with measured ones, at 298 K and with r²SCAN's harmonic modes. HSE06's were 8% too low (0.39 eV for each N; a root mean square), which misses our bar of 0.2 eV, DD-PBE0's 8%, r²SCAN's 6% and HISS's 3%. HSE06's changes between metals were off by 22% of the measured changes, within our bar of 50%. In crystalline ZnO, the (0/−1) level's depth under the conduction edge was compared with a measured optical threshold. HSE06's was 45% too shallow (0.95 eV), which misses our bar of 0.3 eV, r²SCAN's 72%, DD-PBE0's 30% and HISS's 27%, though a threshold can overstate a level's depth. There HSE06 puts most of the neutral form's hole on N, as is observed. The level's change between oxides is unchecked. HSE06's gap of amorphous InGaZnO₄ is 21% under measured ones, and DD-PBE0's and HISS's are 8 to 9% over."], "members": [{"member": "In:Ga:Zn = 3:1:1, cooled at 10 K/ps", "note": "Over 15 of 16 sites, with a standard error of about 0.08.", "r²SCAN": -0.35, "HSE06": -0.49, "DD-PBE0": -0.84, "HISS": -0.9, "HSE06, relaxed": -0.53}, {"member": "In:Ga:Zn = 2:2:1, cooled at 10 K/ps", "note": "Over 14 of 16 sites, with a standard error of about 0.06.", "r²SCAN": -0.63, "HSE06": -0.81, "DD-PBE0": -1.22, "HISS": -1.21, "HSE06, relaxed": -0.84}], "agreement": {"margin": 0.12, "all methods": {"on_each_member's_sign": {"agree": 2, "disagree": 0}, "on_each_pair's_order": {"agree": 1, "disagree": 0}}, "HSE06 against r²SCAN": {"on_each_member's_sign": {"agree": 2, "disagree": 0}, "on_each_pair's_order": {"agree": 1, "disagree": 0}, "mean_difference": -0.16, "mean_absolute_difference_as_percent_of_the_mean_size": 32.7, "mean_absolute_difference_in_changes_between_members_as_percent_of_their_mean_size": 14.3}, "DD-PBE0 against r²SCAN": {"on_each_member's_sign": {"agree": 2, "disagree": 0}, "on_each_pair's_order": {"agree": 1, "disagree": 0}, "mean_difference": -0.54, "mean_absolute_difference_as_percent_of_the_mean_size": 110.2, "mean_absolute_difference_in_changes_between_members_as_percent_of_their_mean_size": 35.7}, "HISS against r²SCAN": {"on_each_member's_sign": {"agree": 2, "disagree": 0}, "on_each_pair's_order": {"agree": 1, "disagree": 0}, "mean_difference": -0.565, "mean_absolute_difference_as_percent_of_the_mean_size": 115.3, "mean_absolute_difference_in_changes_between_members_as_percent_of_their_mean_size": 10.7}, "HSE06, relaxed against r²SCAN": {"on_each_member's_sign": {"agree": 2, "disagree": 0}, "on_each_pair's_order": {"agree": 1, "disagree": 0}, "mean_difference": -0.195, "mean_absolute_difference_as_percent_of_the_mean_size": 39.8, "mean_absolute_difference_in_changes_between_members_as_percent_of_their_mean_size": 10.7}}}, {"quantity": "the mean over sites of the level (+1/0) from the conduction edge, in eV", "methods_and_checks": ["Plane-wave PAW DFT in our DFT code, in periodic amorphous cells of about 72 metal atoms that a learned potential quenched and r²SCAN relaxed. r²SCAN found the structures, and the hybrids are single points there. DD-PBE0 has 1/ε∞ of exact exchange, and HISS is a double range-separated hybrid. Each site is an O that was chosen at random, apart from its cell's others. \"HSE06, relaxed\" is no single point, but has each structure converged again in HSE06. At each charge DFT relaxed starting structures about the site. Where a first round of those gave a form of the wanted sort, with an even number of electrons, a learned potential proposed more. The lowest form of that sort was taken, which needn't be the lowest in the cell. Where hops were searched, it then settled, step by step, into any lower minimum that it reaches with its charge kept, either over less than 0.2 eV or, if that minimum is no hop away, by a way no higher than its lowest hop. The film wasn't annealed about it. At −1 it's the ion N³⁻ at the chosen O's site, or within 2.5 Å of it. At 0 that N has one hole, and at +1 it's bonded to a neighbouring O, wherever the two then lie. A lone N with two holes, or one that is bonded to several O, wasn't searched. A single hole counts as trapped if two atoms have at least 0.45 of its spin in r²SCAN, by Hirshfeld's moments. r²SCAN tends to spread a hole, and to distort the film too little about it. It may find none where a hybrid would, and the hybrids' single points may bind one too weakly. That, or a missed form, would make the correlation energy U too low. A formation energy has the Fermi level at the same method's conduction edge, counts N from ½N₂ and O from ½O₂ at rest, and has Kumagai and Oba's correction for a charge's images. A level (q/q′) is the Fermi level at which those charges' lowest forms tie. Unless they say otherwise, levels are counted from the same method's conduction edge in the perfect cell, with its atoms at rest, so a positive one is in the band. The valence edge is that cell's highest filled level, and a level under it means that the holes would rather be in the band. Two charges' forms may lie at different places, and what is calculated from both then includes the energy of that move. A site that has no such form, as one that traps nothing, has no value. Two sites that lead to one form count once. The methods share their sites, so they can agree on a difference that is only the sites' scatter. At 30 sites of ten such defects in three compositions, r²SCAN's search was repeated with up to twice the starts and other random shakes. Of their 55 forms, 51 kept their energy within 0.05 eV. The other four differed by 0.3 to 0.5 eV (20 to 35% of r²SCAN's mean gap), two each way, so a search can miss a lower form. In cells four times as large, relaxed again in r²SCAN at the lower cutoff and with no new search, 55 formation energies moved by 0.13 eV, and 39 levels by 0.12 (root mean squares; both about 9% of that gap). Those of charged added O, of two holes and of two trapped electrons moved by up to 0.5. At the same structures, 16 r²SCAN levels differed in VASP by 0.04 eV, and 47 formation energies by 0.08 (root mean squares; 3 and 6% of that gap). From each method's conduction edge, 27 two-electron levels of added O, and of N, F or Cl in an O's place, lay on average 0.60 eV higher in r²SCAN than in the RPA with G₀W₀'s edge, and 0.42 higher in HSE06 (20 and 14% of G₀W₀'s gap). DD-PBE0's and HISS's differed from the RPA's by 2 and 4% of it (root mean squares). No energy or level of this defect in an amorphous film was compared with a measurement, so those and their trends with composition are unchecked. In crystals, the enthalpies of making Zn₃N₂, GaN and InN from their metals' oxides and N₂, with O₂ given off, were compared with measured ones, at 298 K and with r²SCAN's harmonic modes. HSE06's were 8% too low (0.39 eV for each N; a root mean square), which misses our bar of 0.2 eV, DD-PBE0's 8%, r²SCAN's 6% and HISS's 3%. HSE06's changes between metals were off by 22% of the measured changes, within our bar of 50%. In crystalline ZnO, the (0/−1) level's depth under the conduction edge was compared with a measured optical threshold. HSE06's was 45% too shallow (0.95 eV), which misses our bar of 0.3 eV, r²SCAN's 72%, DD-PBE0's 30% and HISS's 27%, though a threshold can overstate a level's depth. There HSE06 puts most of the neutral form's hole on N, as is observed. The level's change between oxides is unchecked. HSE06's gap of amorphous InGaZnO₄ is 21% under measured ones, and DD-PBE0's and HISS's are 8 to 9% over."], "members": [{"member": "In:Ga:Zn = 3:1:1, cooled at 10 K/ps", "note": "Over 14 of 16 sites, with a standard error of about 0.08.", "r²SCAN": -0.4, "HSE06": -0.4, "DD-PBE0": -0.76, "HISS": -0.94, "HSE06, relaxed": -0.43}, {"member": "In:Ga:Zn = 2:2:1, cooled at 10 K/ps", "note": "Over 14 of 16 sites, with a standard error of about 0.11.", "r²SCAN": -0.81, "HSE06": -0.89, "DD-PBE0": -1.34, "HISS": -1.48, "HSE06, relaxed": -0.92}], "agreement": {"margin": 0.15, "all methods": {"on_each_member's_sign": {"agree": 2, "disagree": 0}, "on_each_pair's_order": {"agree": 1, "disagree": 0}}, "HSE06 against r²SCAN": {"on_each_member's_sign": {"agree": 2, "disagree": 0}, "on_each_pair's_order": {"agree": 1, "disagree": 0}, "mean_difference": -0.04, "mean_absolute_difference_as_percent_of_the_mean_size": 6.6, "mean_absolute_difference_in_changes_between_members_as_percent_of_their_mean_size": 19.5}, "DD-PBE0 against r²SCAN": {"on_each_member's_sign": {"agree": 2, "disagree": 0}, "on_each_pair's_order": {"agree": 1, "disagree": 0}, "mean_difference": -0.445, "mean_absolute_difference_as_percent_of_the_mean_size": 73.6, "mean_absolute_difference_in_changes_between_members_as_percent_of_their_mean_size": 41.5}, "HISS against r²SCAN": {"on_each_member's_sign": {"agree": 2, "disagree": 0}, "on_each_pair's_order": {"agree": 1, "disagree": 0}, "mean_difference": -0.605, "mean_absolute_difference_as_percent_of_the_mean_size": 100.0, "mean_absolute_difference_in_changes_between_members_as_percent_of_their_mean_size": 31.7}, "HSE06, relaxed against r²SCAN": {"on_each_member's_sign": {"agree": 2, "disagree": 0}, "on_each_pair's_order": {"agree": 1, "disagree": 0}, "mean_difference": -0.07, "mean_absolute_difference_as_percent_of_the_mean_size": 11.6, "mean_absolute_difference_in_changes_between_members_as_percent_of_their_mean_size": 19.5}}}, {"quantity": "the mean over sites of the level (0/−1) from the conduction edge, in eV", "methods_and_checks": ["Plane-wave PAW DFT in our DFT code, in periodic amorphous cells of about 72 metal atoms that a learned potential quenched and r²SCAN relaxed. r²SCAN found the structures, and the hybrids are single points there. DD-PBE0 has 1/ε∞ of exact exchange, and HISS is a double range-separated hybrid. Each site is an O that was chosen at random, apart from its cell's others. \"HSE06, relaxed\" is no single point, but has each structure converged again in HSE06. At each charge DFT relaxed starting structures about the site. Where a first round of those gave a form of the wanted sort, with an even number of electrons, a learned potential proposed more. The lowest form of that sort was taken, which needn't be the lowest in the cell. Where hops were searched, it then settled, step by step, into any lower minimum that it reaches with its charge kept, either over less than 0.2 eV or, if that minimum is no hop away, by a way no higher than its lowest hop. The film wasn't annealed about it. At −1 it's the ion N³⁻ at the chosen O's site, or within 2.5 Å of it. At 0 that N has one hole, and at +1 it's bonded to a neighbouring O, wherever the two then lie. A lone N with two holes, or one that is bonded to several O, wasn't searched. A single hole counts as trapped if two atoms have at least 0.45 of its spin in r²SCAN, by Hirshfeld's moments. r²SCAN tends to spread a hole, and to distort the film too little about it. It may find none where a hybrid would, and the hybrids' single points may bind one too weakly. That, or a missed form, would make the correlation energy U too low. A formation energy has the Fermi level at the same method's conduction edge, counts N from ½N₂ and O from ½O₂ at rest, and has Kumagai and Oba's correction for a charge's images. A level (q/q′) is the Fermi level at which those charges' lowest forms tie. Unless they say otherwise, levels are counted from the same method's conduction edge in the perfect cell, with its atoms at rest, so a positive one is in the band. The valence edge is that cell's highest filled level, and a level under it means that the holes would rather be in the band. Two charges' forms may lie at different places, and what is calculated from both then includes the energy of that move. A site that has no such form, as one that traps nothing, has no value. Two sites that lead to one form count once. The methods share their sites, so they can agree on a difference that is only the sites' scatter. At 30 sites of ten such defects in three compositions, r²SCAN's search was repeated with up to twice the starts and other random shakes. Of their 55 forms, 51 kept their energy within 0.05 eV. The other four differed by 0.3 to 0.5 eV (20 to 35% of r²SCAN's mean gap), two each way, so a search can miss a lower form. In cells four times as large, relaxed again in r²SCAN at the lower cutoff and with no new search, 55 formation energies moved by 0.13 eV, and 39 levels by 0.12 (root mean squares; both about 9% of that gap). Those of charged added O, of two holes and of two trapped electrons moved by up to 0.5. At the same structures, 16 r²SCAN levels differed in VASP by 0.04 eV, and 47 formation energies by 0.08 (root mean squares; 3 and 6% of that gap). From each method's conduction edge, 27 two-electron levels of added O, and of N, F or Cl in an O's place, lay on average 0.60 eV higher in r²SCAN than in the RPA with G₀W₀'s edge, and 0.42 higher in HSE06 (20 and 14% of G₀W₀'s gap). DD-PBE0's and HISS's differed from the RPA's by 2 and 4% of it (root mean squares). No energy or level of this defect in an amorphous film was compared with a measurement, so those and their trends with composition are unchecked. In crystals, the enthalpies of making Zn₃N₂, GaN and InN from their metals' oxides and N₂, with O₂ given off, were compared with measured ones, at 298 K and with r²SCAN's harmonic modes. HSE06's were 8% too low (0.39 eV for each N; a root mean square), which misses our bar of 0.2 eV, DD-PBE0's 8%, r²SCAN's 6% and HISS's 3%. HSE06's changes between metals were off by 22% of the measured changes, within our bar of 50%. In crystalline ZnO, the (0/−1) level's depth under the conduction edge was compared with a measured optical threshold. HSE06's was 45% too shallow (0.95 eV), which misses our bar of 0.3 eV, r²SCAN's 72%, DD-PBE0's 30% and HISS's 27%, though a threshold can overstate a level's depth. There HSE06 puts most of the neutral form's hole on N, as is observed. The level's change between oxides is unchecked. HSE06's gap of amorphous InGaZnO₄ is 21% under measured ones, and DD-PBE0's and HISS's are 8 to 9% over."], "members": [{"member": "In:Ga:Zn = 3:1:1, cooled at 10 K/ps", "note": "Over 15 of 16 sites, with a standard error of about 0.10.", "r²SCAN": -0.18, "HSE06": -0.47, "DD-PBE0": -0.8, "HISS": -0.73, "HSE06, relaxed": -0.51}, {"member": "In:Ga:Zn = 2:2:1, cooled at 10 K/ps", "note": "Over 14 of 16 sites, with a standard error of about 0.09.", "r²SCAN": -0.47, "HSE06": -0.77, "DD-PBE0": -1.15, "HISS": -1.01, "HSE06, relaxed": -0.81}], "agreement": {"margin": 0.15, "all methods": {"on_each_member's_sign": {"agree": 2, "disagree": 0}, "on_each_pair's_order": {"agree": 1, "disagree": 0}}, "HSE06 against r²SCAN": {"on_each_member's_sign": {"agree": 2, "disagree": 0}, "on_each_pair's_order": {"agree": 1, "disagree": 0}, "mean_difference": -0.295, "mean_absolute_difference_as_percent_of_the_mean_size": 90.8, "mean_absolute_difference_in_changes_between_members_as_percent_of_their_mean_size": 3.4}, "DD-PBE0 against r²SCAN": {"on_each_member's_sign": {"agree": 2, "disagree": 0}, "on_each_pair's_order": {"agree": 1, "disagree": 0}, "mean_difference": -0.65, "mean_absolute_difference_as_percent_of_the_mean_size": 200.0, "mean_absolute_difference_in_changes_between_members_as_percent_of_their_mean_size": 20.7}, "HISS against r²SCAN": {"on_each_member's_sign": {"agree": 2, "disagree": 0}, "on_each_pair's_order": {"agree": 1, "disagree": 0}, "mean_difference": -0.545, "mean_absolute_difference_as_percent_of_the_mean_size": 167.7, "mean_absolute_difference_in_changes_between_members_as_percent_of_their_mean_size": 3.4}, "HSE06, relaxed against r²SCAN": {"on_each_member's_sign": {"agree": 2, "disagree": 0}, "on_each_pair's_order": {"agree": 1, "disagree": 0}, "mean_difference": -0.335, "mean_absolute_difference_as_percent_of_the_mean_size": 103.1, "mean_absolute_difference_in_changes_between_members_as_percent_of_their_mean_size": 3.4}}}, {"quantity": "the mean over sites of the level (+1/−1) over the valence edge, in eV", "methods_and_checks": ["Plane-wave PAW DFT in our DFT code, in periodic amorphous cells of about 72 metal atoms that a learned potential quenched and r²SCAN relaxed. r²SCAN found the structures, and the hybrids are single points there. DD-PBE0 has 1/ε∞ of exact exchange, and HISS is a double range-separated hybrid. Each site is an O that was chosen at random, apart from its cell's others. \"HSE06, relaxed\" is no single point, but has each structure converged again in HSE06. At each charge DFT relaxed starting structures about the site. Where a first round of those gave a form of the wanted sort, with an even number of electrons, a learned potential proposed more. The lowest form of that sort was taken, which needn't be the lowest in the cell. Where hops were searched, it then settled, step by step, into any lower minimum that it reaches with its charge kept, either over less than 0.2 eV or, if that minimum is no hop away, by a way no higher than its lowest hop. The film wasn't annealed about it. At −1 it's the ion N³⁻ at the chosen O's site, or within 2.5 Å of it. At 0 that N has one hole, and at +1 it's bonded to a neighbouring O, wherever the two then lie. A lone N with two holes, or one that is bonded to several O, wasn't searched. A single hole counts as trapped if two atoms have at least 0.45 of its spin in r²SCAN, by Hirshfeld's moments. r²SCAN tends to spread a hole, and to distort the film too little about it. It may find none where a hybrid would, and the hybrids' single points may bind one too weakly. That, or a missed form, would make the correlation energy U too low. A formation energy has the Fermi level at the same method's conduction edge, counts N from ½N₂ and O from ½O₂ at rest, and has Kumagai and Oba's correction for a charge's images. A level (q/q′) is the Fermi level at which those charges' lowest forms tie. Unless they say otherwise, levels are counted from the same method's conduction edge in the perfect cell, with its atoms at rest, so a positive one is in the band. The valence edge is that cell's highest filled level, and a level under it means that the holes would rather be in the band. Two charges' forms may lie at different places, and what is calculated from both then includes the energy of that move. A site that has no such form, as one that traps nothing, has no value. Two sites that lead to one form count once. The methods share their sites, so they can agree on a difference that is only the sites' scatter. At 30 sites of ten such defects in three compositions, r²SCAN's search was repeated with up to twice the starts and other random shakes. Of their 55 forms, 51 kept their energy within 0.05 eV. The other four differed by 0.3 to 0.5 eV (20 to 35% of r²SCAN's mean gap), two each way, so a search can miss a lower form. In cells four times as large, relaxed again in r²SCAN at the lower cutoff and with no new search, 55 formation energies moved by 0.13 eV, and 39 levels by 0.12 (root mean squares; both about 9% of that gap). Those of charged added O, of two holes and of two trapped electrons moved by up to 0.5. At the same structures, 16 r²SCAN levels differed in VASP by 0.04 eV, and 47 formation energies by 0.08 (root mean squares; 3 and 6% of that gap). From each method's conduction edge, 27 two-electron levels of added O, and of N, F or Cl in an O's place, lay on average 0.60 eV higher in r²SCAN than in the RPA with G₀W₀'s edge, and 0.42 higher in HSE06 (20 and 14% of G₀W₀'s gap). DD-PBE0's and HISS's differed from the RPA's by 2 and 4% of it (root mean squares). No energy or level of this defect in an amorphous film was compared with a measurement, so those and their trends with composition are unchecked. In crystals, the enthalpies of making Zn₃N₂, GaN and InN from their metals' oxides and N₂, with O₂ given off, were compared with measured ones, at 298 K and with r²SCAN's harmonic modes. HSE06's were 8% too low (0.39 eV for each N; a root mean square), which misses our bar of 0.2 eV, DD-PBE0's 8%, r²SCAN's 6% and HISS's 3%. HSE06's changes between metals were off by 22% of the measured changes, within our bar of 50%. In crystalline ZnO, the (0/−1) level's depth under the conduction edge was compared with a measured optical threshold. HSE06's was 45% too shallow (0.95 eV), which misses our bar of 0.3 eV, r²SCAN's 72%, DD-PBE0's 30% and HISS's 27%, though a threshold can overstate a level's depth. There HSE06 puts most of the neutral form's hole on N, as is observed. The level's change between oxides is unchecked. HSE06's gap of amorphous InGaZnO₄ is 21% under measured ones, and DD-PBE0's and HISS's are 8 to 9% over."], "members": [{"member": "In:Ga:Zn = 3:1:1, cooled at 10 K/ps", "note": "Over 15 of 16 sites, with a standard error of about 0.07.", "r²SCAN": 0.82, "HSE06": 1.73, "DD-PBE0": 2.18, "HISS": 2.23, "HSE06, relaxed": 1.77}, {"member": "In:Ga:Zn = 2:2:1, cooled at 10 K/ps", "note": "Over 14 of 16 sites, with a standard error of about 0.06.", "r²SCAN": 0.74, "HSE06": 1.69, "DD-PBE0": 2.24, "HISS": 2.21, "HSE06, relaxed": 1.7}], "agreement": {"margin": 0.1, "all methods": {"on_each_member's_sign": {"agree": 2, "disagree": 0}, "on_each_pair's_order": {"agree": 0, "disagree": 0, "too_close_to_tell": 1}}, "HSE06 against r²SCAN": {"on_each_member's_sign": {"agree": 2, "disagree": 0}, "on_each_pair's_order": {"agree": 0, "disagree": 0, "too_close_to_tell": 1}, "mean_difference": 0.93, "mean_absolute_difference_as_percent_of_the_mean_size": 119.2, "mean_absolute_difference_in_changes_between_members_as_percent_of_their_mean_size": null}, "DD-PBE0 against r²SCAN": {"on_each_member's_sign": {"agree": 2, "disagree": 0}, "on_each_pair's_order": {"agree": 0, "disagree": 0, "too_close_to_tell": 1}, "mean_difference": 1.43, "mean_absolute_difference_as_percent_of_the_mean_size": 183.3, "mean_absolute_difference_in_changes_between_members_as_percent_of_their_mean_size": null}, "HISS against r²SCAN": {"on_each_member's_sign": {"agree": 2, "disagree": 0}, "on_each_pair's_order": {"agree": 0, "disagree": 0, "too_close_to_tell": 1}, "mean_difference": 1.44, "mean_absolute_difference_as_percent_of_the_mean_size": 184.6, "mean_absolute_difference_in_changes_between_members_as_percent_of_their_mean_size": null}, "HSE06, relaxed against r²SCAN": {"on_each_member's_sign": {"agree": 2, "disagree": 0}, "on_each_pair's_order": {"agree": 0, "disagree": 0, "too_close_to_tell": 1}, "mean_difference": 0.955, "mean_absolute_difference_as_percent_of_the_mean_size": 122.4, "mean_absolute_difference_in_changes_between_members_as_percent_of_their_mean_size": null}}}, {"quantity": "the mean over sites of the level (+1/0) over the valence edge, in eV", "methods_and_checks": ["Plane-wave PAW DFT in our DFT code, in periodic amorphous cells of about 72 metal atoms that a learned potential quenched and r²SCAN relaxed. r²SCAN found the structures, and the hybrids are single points there. DD-PBE0 has 1/ε∞ of exact exchange, and HISS is a double range-separated hybrid. Each site is an O that was chosen at random, apart from its cell's others. \"HSE06, relaxed\" is no single point, but has each structure converged again in HSE06. At each charge DFT relaxed starting structures about the site. Where a first round of those gave a form of the wanted sort, with an even number of electrons, a learned potential proposed more. The lowest form of that sort was taken, which needn't be the lowest in the cell. Where hops were searched, it then settled, step by step, into any lower minimum that it reaches with its charge kept, either over less than 0.2 eV or, if that minimum is no hop away, by a way no higher than its lowest hop. The film wasn't annealed about it. At −1 it's the ion N³⁻ at the chosen O's site, or within 2.5 Å of it. At 0 that N has one hole, and at +1 it's bonded to a neighbouring O, wherever the two then lie. A lone N with two holes, or one that is bonded to several O, wasn't searched. A single hole counts as trapped if two atoms have at least 0.45 of its spin in r²SCAN, by Hirshfeld's moments. r²SCAN tends to spread a hole, and to distort the film too little about it. It may find none where a hybrid would, and the hybrids' single points may bind one too weakly. That, or a missed form, would make the correlation energy U too low. A formation energy has the Fermi level at the same method's conduction edge, counts N from ½N₂ and O from ½O₂ at rest, and has Kumagai and Oba's correction for a charge's images. A level (q/q′) is the Fermi level at which those charges' lowest forms tie. Unless they say otherwise, levels are counted from the same method's conduction edge in the perfect cell, with its atoms at rest, so a positive one is in the band. The valence edge is that cell's highest filled level, and a level under it means that the holes would rather be in the band. Two charges' forms may lie at different places, and what is calculated from both then includes the energy of that move. A site that has no such form, as one that traps nothing, has no value. Two sites that lead to one form count once. The methods share their sites, so they can agree on a difference that is only the sites' scatter. At 30 sites of ten such defects in three compositions, r²SCAN's search was repeated with up to twice the starts and other random shakes. Of their 55 forms, 51 kept their energy within 0.05 eV. The other four differed by 0.3 to 0.5 eV (20 to 35% of r²SCAN's mean gap), two each way, so a search can miss a lower form. In cells four times as large, relaxed again in r²SCAN at the lower cutoff and with no new search, 55 formation energies moved by 0.13 eV, and 39 levels by 0.12 (root mean squares; both about 9% of that gap). Those of charged added O, of two holes and of two trapped electrons moved by up to 0.5. At the same structures, 16 r²SCAN levels differed in VASP by 0.04 eV, and 47 formation energies by 0.08 (root mean squares; 3 and 6% of that gap). From each method's conduction edge, 27 two-electron levels of added O, and of N, F or Cl in an O's place, lay on average 0.60 eV higher in r²SCAN than in the RPA with G₀W₀'s edge, and 0.42 higher in HSE06 (20 and 14% of G₀W₀'s gap). DD-PBE0's and HISS's differed from the RPA's by 2 and 4% of it (root mean squares). No energy or level of this defect in an amorphous film was compared with a measurement, so those and their trends with composition are unchecked. In crystals, the enthalpies of making Zn₃N₂, GaN and InN from their metals' oxides and N₂, with O₂ given off, were compared with measured ones, at 298 K and with r²SCAN's harmonic modes. HSE06's were 8% too low (0.39 eV for each N; a root mean square), which misses our bar of 0.2 eV, DD-PBE0's 8%, r²SCAN's 6% and HISS's 3%. HSE06's changes between metals were off by 22% of the measured changes, within our bar of 50%. In crystalline ZnO, the (0/−1) level's depth under the conduction edge was compared with a measured optical threshold. HSE06's was 45% too shallow (0.95 eV), which misses our bar of 0.3 eV, r²SCAN's 72%, DD-PBE0's 30% and HISS's 27%, though a threshold can overstate a level's depth. There HSE06 puts most of the neutral form's hole on N, as is observed. The level's change between oxides is unchecked. HSE06's gap of amorphous InGaZnO₄ is 21% under measured ones, and DD-PBE0's and HISS's are 8 to 9% over."], "members": [{"member": "In:Ga:Zn = 3:1:1, cooled at 10 K/ps", "note": "Over 14 of 16 sites, with a standard error of about 0.07.", "r²SCAN": 0.76, "HSE06": 1.82, "DD-PBE0": 2.25, "HISS": 2.19, "HSE06, relaxed": 1.87}, {"member": "In:Ga:Zn = 2:2:1, cooled at 10 K/ps", "note": "Over 14 of 16 sites, with a standard error of about 0.10.", "r²SCAN": 0.57, "HSE06": 1.62, "DD-PBE0": 2.14, "HISS": 1.95, "HSE06, relaxed": 1.64}], "agreement": {"margin": 0.15, "all methods": {"on_each_member's_sign": {"agree": 2, "disagree": 0}, "on_each_pair's_order": {"agree": 0, "disagree": 0, "too_close_to_tell": 1}}, "HSE06 against r²SCAN": {"on_each_member's_sign": {"agree": 2, "disagree": 0}, "on_each_pair's_order": {"agree": 1, "disagree": 0}, "mean_difference": 1.06, "mean_absolute_difference_as_percent_of_the_mean_size": 158.6, "mean_absolute_difference_in_changes_between_members_as_percent_of_their_mean_size": 5.3}, "DD-PBE0 against r²SCAN": {"on_each_member's_sign": {"agree": 2, "disagree": 0}, "on_each_pair's_order": {"agree": 0, "disagree": 0, "too_close_to_tell": 1}, "mean_difference": 1.53, "mean_absolute_difference_as_percent_of_the_mean_size": 230.1, "mean_absolute_difference_in_changes_between_members_as_percent_of_their_mean_size": 42.1}, "HISS against r²SCAN": {"on_each_member's_sign": {"agree": 2, "disagree": 0}, "on_each_pair's_order": {"agree": 1, "disagree": 0}, "mean_difference": 1.4, "mean_absolute_difference_as_percent_of_the_mean_size": 211.3, "mean_absolute_difference_in_changes_between_members_as_percent_of_their_mean_size": 26.3}, "HSE06, relaxed against r²SCAN": {"on_each_member's_sign": {"agree": 2, "disagree": 0}, "on_each_pair's_order": {"agree": 1, "disagree": 0}, "mean_difference": 1.09, "mean_absolute_difference_as_percent_of_the_mean_size": 163.9, "mean_absolute_difference_in_changes_between_members_as_percent_of_their_mean_size": 21.1}}}, {"quantity": "the mean over sites of the level (0/−1) over the valence edge, in eV", "methods_and_checks": ["Plane-wave PAW DFT in our DFT code, in periodic amorphous cells of about 72 metal atoms that a learned potential quenched and r²SCAN relaxed. r²SCAN found the structures, and the hybrids are single points there. DD-PBE0 has 1/ε∞ of exact exchange, and HISS is a double range-separated hybrid. Each site is an O that was chosen at random, apart from its cell's others. \"HSE06, relaxed\" is no single point, but has each structure converged again in HSE06. At each charge DFT relaxed starting structures about the site. Where a first round of those gave a form of the wanted sort, with an even number of electrons, a learned potential proposed more. The lowest form of that sort was taken, which needn't be the lowest in the cell. Where hops were searched, it then settled, step by step, into any lower minimum that it reaches with its charge kept, either over less than 0.2 eV or, if that minimum is no hop away, by a way no higher than its lowest hop. The film wasn't annealed about it. At −1 it's the ion N³⁻ at the chosen O's site, or within 2.5 Å of it. At 0 that N has one hole, and at +1 it's bonded to a neighbouring O, wherever the two then lie. A lone N with two holes, or one that is bonded to several O, wasn't searched. A single hole counts as trapped if two atoms have at least 0.45 of its spin in r²SCAN, by Hirshfeld's moments. r²SCAN tends to spread a hole, and to distort the film too little about it. It may find none where a hybrid would, and the hybrids' single points may bind one too weakly. That, or a missed form, would make the correlation energy U too low. A formation energy has the Fermi level at the same method's conduction edge, counts N from ½N₂ and O from ½O₂ at rest, and has Kumagai and Oba's correction for a charge's images. A level (q/q′) is the Fermi level at which those charges' lowest forms tie. Unless they say otherwise, levels are counted from the same method's conduction edge in the perfect cell, with its atoms at rest, so a positive one is in the band. The valence edge is that cell's highest filled level, and a level under it means that the holes would rather be in the band. Two charges' forms may lie at different places, and what is calculated from both then includes the energy of that move. A site that has no such form, as one that traps nothing, has no value. Two sites that lead to one form count once. The methods share their sites, so they can agree on a difference that is only the sites' scatter. At 30 sites of ten such defects in three compositions, r²SCAN's search was repeated with up to twice the starts and other random shakes. Of their 55 forms, 51 kept their energy within 0.05 eV. The other four differed by 0.3 to 0.5 eV (20 to 35% of r²SCAN's mean gap), two each way, so a search can miss a lower form. In cells four times as large, relaxed again in r²SCAN at the lower cutoff and with no new search, 55 formation energies moved by 0.13 eV, and 39 levels by 0.12 (root mean squares; both about 9% of that gap). Those of charged added O, of two holes and of two trapped electrons moved by up to 0.5. At the same structures, 16 r²SCAN levels differed in VASP by 0.04 eV, and 47 formation energies by 0.08 (root mean squares; 3 and 6% of that gap). From each method's conduction edge, 27 two-electron levels of added O, and of N, F or Cl in an O's place, lay on average 0.60 eV higher in r²SCAN than in the RPA with G₀W₀'s edge, and 0.42 higher in HSE06 (20 and 14% of G₀W₀'s gap). DD-PBE0's and HISS's differed from the RPA's by 2 and 4% of it (root mean squares). No energy or level of this defect in an amorphous film was compared with a measurement, so those and their trends with composition are unchecked. In crystals, the enthalpies of making Zn₃N₂, GaN and InN from their metals' oxides and N₂, with O₂ given off, were compared with measured ones, at 298 K and with r²SCAN's harmonic modes. HSE06's were 8% too low (0.39 eV for each N; a root mean square), which misses our bar of 0.2 eV, DD-PBE0's 8%, r²SCAN's 6% and HISS's 3%. HSE06's changes between metals were off by 22% of the measured changes, within our bar of 50%. In crystalline ZnO, the (0/−1) level's depth under the conduction edge was compared with a measured optical threshold. HSE06's was 45% too shallow (0.95 eV), which misses our bar of 0.3 eV, r²SCAN's 72%, DD-PBE0's 30% and HISS's 27%, though a threshold can overstate a level's depth. There HSE06 puts most of the neutral form's hole on N, as is observed. The level's change between oxides is unchecked. HSE06's gap of amorphous InGaZnO₄ is 21% under measured ones, and DD-PBE0's and HISS's are 8 to 9% over."], "members": [{"member": "In:Ga:Zn = 3:1:1, cooled at 10 K/ps", "note": "Over 15 of 16 sites, with a standard error of about 0.10.", "r²SCAN": 0.98, "HSE06": 1.75, "DD-PBE0": 2.21, "HISS": 2.39, "HSE06, relaxed": 1.79}, {"member": "In:Ga:Zn = 2:2:1, cooled at 10 K/ps", "note": "Over 14 of 16 sites, with a standard error of about 0.10.", "r²SCAN": 0.91, "HSE06": 1.73, "DD-PBE0": 2.32, "HISS": 2.42, "HSE06, relaxed": 1.74}], "agreement": {"margin": 0.14, "all methods": {"on_each_member's_sign": {"agree": 2, "disagree": 0}, "on_each_pair's_order": {"agree": 0, "disagree": 0, "too_close_to_tell": 1}}, "HSE06 against r²SCAN": {"on_each_member's_sign": {"agree": 2, "disagree": 0}, "on_each_pair's_order": {"agree": 0, "disagree": 0, "too_close_to_tell": 1}, "mean_difference": 0.795, "mean_absolute_difference_as_percent_of_the_mean_size": 84.1, "mean_absolute_difference_in_changes_between_members_as_percent_of_their_mean_size": null}, "DD-PBE0 against r²SCAN": {"on_each_member's_sign": {"agree": 2, "disagree": 0}, "on_each_pair's_order": {"agree": 0, "disagree": 0, "too_close_to_tell": 1}, "mean_difference": 1.32, "mean_absolute_difference_as_percent_of_the_mean_size": 139.7, "mean_absolute_difference_in_changes_between_members_as_percent_of_their_mean_size": null}, "HISS against r²SCAN": {"on_each_member's_sign": {"agree": 2, "disagree": 0}, "on_each_pair's_order": {"agree": 0, "disagree": 0, "too_close_to_tell": 1}, "mean_difference": 1.46, "mean_absolute_difference_as_percent_of_the_mean_size": 154.5, "mean_absolute_difference_in_changes_between_members_as_percent_of_their_mean_size": null}, "HSE06, relaxed against r²SCAN": {"on_each_member's_sign": {"agree": 2, "disagree": 0}, "on_each_pair's_order": {"agree": 0, "disagree": 0, "too_close_to_tell": 1}, "mean_difference": 0.82, "mean_absolute_difference_as_percent_of_the_mean_size": 86.8, "mean_absolute_difference_in_changes_between_members_as_percent_of_their_mean_size": null}}}, {"quantity": "the mean over sites of the correlation energy U, which is the second electron's level less the first's, in eV", "methods_and_checks": ["Plane-wave PAW DFT in our DFT code, in periodic amorphous cells of about 72 metal atoms that a learned potential quenched and r²SCAN relaxed. r²SCAN found the structures, and the hybrids are single points there. DD-PBE0 has 1/ε∞ of exact exchange, and HISS is a double range-separated hybrid. Each site is an O that was chosen at random, apart from its cell's others. \"HSE06, relaxed\" is no single point, but has each structure converged again in HSE06. At each charge DFT relaxed starting structures about the site. Where a first round of those gave a form of the wanted sort, with an even number of electrons, a learned potential proposed more. The lowest form of that sort was taken, which needn't be the lowest in the cell. Where hops were searched, it then settled, step by step, into any lower minimum that it reaches with its charge kept, either over less than 0.2 eV or, if that minimum is no hop away, by a way no higher than its lowest hop. The film wasn't annealed about it. At −1 it's the ion N³⁻ at the chosen O's site, or within 2.5 Å of it. At 0 that N has one hole, and at +1 it's bonded to a neighbouring O, wherever the two then lie. A lone N with two holes, or one that is bonded to several O, wasn't searched. A single hole counts as trapped if two atoms have at least 0.45 of its spin in r²SCAN, by Hirshfeld's moments. r²SCAN tends to spread a hole, and to distort the film too little about it. It may find none where a hybrid would, and the hybrids' single points may bind one too weakly. That, or a missed form, would make the correlation energy U too low. A formation energy has the Fermi level at the same method's conduction edge, counts N from ½N₂ and O from ½O₂ at rest, and has Kumagai and Oba's correction for a charge's images. A level (q/q′) is the Fermi level at which those charges' lowest forms tie. Unless they say otherwise, levels are counted from the same method's conduction edge in the perfect cell, with its atoms at rest, so a positive one is in the band. The valence edge is that cell's highest filled level, and a level under it means that the holes would rather be in the band. Two charges' forms may lie at different places, and what is calculated from both then includes the energy of that move. A site that has no such form, as one that traps nothing, has no value. Two sites that lead to one form count once. The methods share their sites, so they can agree on a difference that is only the sites' scatter. At 30 sites of ten such defects in three compositions, r²SCAN's search was repeated with up to twice the starts and other random shakes. Of their 55 forms, 51 kept their energy within 0.05 eV. The other four differed by 0.3 to 0.5 eV (20 to 35% of r²SCAN's mean gap), two each way, so a search can miss a lower form. In cells four times as large, relaxed again in r²SCAN at the lower cutoff and with no new search, 55 formation energies moved by 0.13 eV, and 39 levels by 0.12 (root mean squares; both about 9% of that gap). Those of charged added O, of two holes and of two trapped electrons moved by up to 0.5. At the same structures, 16 r²SCAN levels differed in VASP by 0.04 eV, and 47 formation energies by 0.08 (root mean squares; 3 and 6% of that gap). From each method's conduction edge, 27 two-electron levels of added O, and of N, F or Cl in an O's place, lay on average 0.60 eV higher in r²SCAN than in the RPA with G₀W₀'s edge, and 0.42 higher in HSE06 (20 and 14% of G₀W₀'s gap). DD-PBE0's and HISS's differed from the RPA's by 2 and 4% of it (root mean squares). No energy or level of this defect in an amorphous film was compared with a measurement, so those and their trends with composition are unchecked. In crystals, the enthalpies of making Zn₃N₂, GaN and InN from their metals' oxides and N₂, with O₂ given off, were compared with measured ones, at 298 K and with r²SCAN's harmonic modes. HSE06's were 8% too low (0.39 eV for each N; a root mean square), which misses our bar of 0.2 eV, DD-PBE0's 8%, r²SCAN's 6% and HISS's 3%. HSE06's changes between metals were off by 22% of the measured changes, within our bar of 50%. In crystalline ZnO, the (0/−1) level's depth under the conduction edge was compared with a measured optical threshold. HSE06's was 45% too shallow (0.95 eV), which misses our bar of 0.3 eV, r²SCAN's 72%, DD-PBE0's 30% and HISS's 27%, though a threshold can overstate a level's depth. There HSE06 puts most of the neutral form's hole on N, as is observed. The level's change between oxides is unchecked. HSE06's gap of amorphous InGaZnO₄ is 21% under measured ones, and DD-PBE0's and HISS's are 8 to 9% over."], "members": [{"member": "In:Ga:Zn = 3:1:1, cooled at 10 K/ps", "note": "Over 14 of 16 sites, with a standard error of about 0.11.", "r²SCAN": 0.19, "HSE06": -0.09, "DD-PBE0": -0.07, "HISS": 0.17, "HSE06, relaxed": -0.11}, {"member": "In:Ga:Zn = 2:2:1, cooled at 10 K/ps", "note": "Over 13 of 16 sites, with a standard error of about 0.18.", "r²SCAN": 0.37, "HSE06": 0.14, "DD-PBE0": 0.21, "HISS": 0.5, "HSE06, relaxed": 0.12}], "agreement": {"margin": 0.25, "all methods": {"on_each_member's_sign": {"agree": 0, "disagree": 0, "too_close_to_tell": 2}, "on_each_pair's_order": {"agree": 0, "disagree": 0, "too_close_to_tell": 1}}, "HSE06 against r²SCAN": {"on_each_member's_sign": {"agree": 0, "disagree": 0, "too_close_to_tell": 2}, "on_each_pair's_order": {"agree": 0, "disagree": 0, "too_close_to_tell": 1}, "mean_difference": -0.255, "mean_absolute_difference_as_percent_of_the_mean_size": 91.1, "mean_absolute_difference_in_changes_between_members_as_percent_of_their_mean_size": null}, "DD-PBE0 against r²SCAN": {"on_each_member's_sign": {"agree": 0, "disagree": 0, "too_close_to_tell": 2}, "on_each_pair's_order": {"agree": 0, "disagree": 0, "too_close_to_tell": 1}, "mean_difference": -0.21, "mean_absolute_difference_as_percent_of_the_mean_size": 75.0, "mean_absolute_difference_in_changes_between_members_as_percent_of_their_mean_size": null}, "HISS against r²SCAN": {"on_each_member's_sign": {"agree": 1, "disagree": 0, "too_close_to_tell": 1}, "on_each_pair's_order": {"agree": 0, "disagree": 0, "too_close_to_tell": 1}, "mean_difference": 0.055, "mean_absolute_difference_as_percent_of_the_mean_size": 26.8, "mean_absolute_difference_in_changes_between_members_as_percent_of_their_mean_size": null}, "HSE06, relaxed against r²SCAN": {"on_each_member's_sign": {"agree": 0, "disagree": 0, "too_close_to_tell": 2}, "on_each_pair's_order": {"agree": 0, "disagree": 0, "too_close_to_tell": 1}, "mean_difference": -0.275, "mean_absolute_difference_as_percent_of_the_mean_size": 98.2, "mean_absolute_difference_in_changes_between_members_as_percent_of_their_mean_size": null}}}, {"quantity": "the mean over sites of the formation energy at charge +1, in eV", "methods_and_checks": ["Plane-wave PAW DFT in our DFT code, in periodic amorphous cells of about 72 metal atoms that a learned potential quenched and r²SCAN relaxed. r²SCAN found the structures, and the hybrids are single points there. DD-PBE0 has 1/ε∞ of exact exchange, and HISS is a double range-separated hybrid. Each site is an O that was chosen at random, apart from its cell's others. \"HSE06, relaxed\" is no single point, but has each structure converged again in HSE06. At each charge DFT relaxed starting structures about the site. Where a first round of those gave a form of the wanted sort, with an even number of electrons, a learned potential proposed more. The lowest form of that sort was taken, which needn't be the lowest in the cell. Where hops were searched, it then settled, step by step, into any lower minimum that it reaches with its charge kept, either over less than 0.2 eV or, if that minimum is no hop away, by a way no higher than its lowest hop. The film wasn't annealed about it. At −1 it's the ion N³⁻ at the chosen O's site, or within 2.5 Å of it. At 0 that N has one hole, and at +1 it's bonded to a neighbouring O, wherever the two then lie. A lone N with two holes, or one that is bonded to several O, wasn't searched. A single hole counts as trapped if two atoms have at least 0.45 of its spin in r²SCAN, by Hirshfeld's moments. r²SCAN tends to spread a hole, and to distort the film too little about it. It may find none where a hybrid would, and the hybrids' single points may bind one too weakly. That, or a missed form, would make the correlation energy U too low. A formation energy has the Fermi level at the same method's conduction edge, counts N from ½N₂ and O from ½O₂ at rest, and has Kumagai and Oba's correction for a charge's images. A level (q/q′) is the Fermi level at which those charges' lowest forms tie. Unless they say otherwise, levels are counted from the same method's conduction edge in the perfect cell, with its atoms at rest, so a positive one is in the band. The valence edge is that cell's highest filled level, and a level under it means that the holes would rather be in the band. Two charges' forms may lie at different places, and what is calculated from both then includes the energy of that move. A site that has no such form, as one that traps nothing, has no value. Two sites that lead to one form count once. The methods share their sites, so they can agree on a difference that is only the sites' scatter. At 30 sites of ten such defects in three compositions, r²SCAN's search was repeated with up to twice the starts and other random shakes. Of their 55 forms, 51 kept their energy within 0.05 eV. The other four differed by 0.3 to 0.5 eV (20 to 35% of r²SCAN's mean gap), two each way, so a search can miss a lower form. In cells four times as large, relaxed again in r²SCAN at the lower cutoff and with no new search, 55 formation energies moved by 0.13 eV, and 39 levels by 0.12 (root mean squares; both about 9% of that gap). Those of charged added O, of two holes and of two trapped electrons moved by up to 0.5. At the same structures, 16 r²SCAN levels differed in VASP by 0.04 eV, and 47 formation energies by 0.08 (root mean squares; 3 and 6% of that gap). From each method's conduction edge, 27 two-electron levels of added O, and of N, F or Cl in an O's place, lay on average 0.60 eV higher in r²SCAN than in the RPA with G₀W₀'s edge, and 0.42 higher in HSE06 (20 and 14% of G₀W₀'s gap). DD-PBE0's and HISS's differed from the RPA's by 2 and 4% of it (root mean squares). No energy or level of this defect in an amorphous film was compared with a measurement, so those and their trends with composition are unchecked. In crystals, the enthalpies of making Zn₃N₂, GaN and InN from their metals' oxides and N₂, with O₂ given off, were compared with measured ones, at 298 K and with r²SCAN's harmonic modes. HSE06's were 8% too low (0.39 eV for each N; a root mean square), which misses our bar of 0.2 eV, DD-PBE0's 8%, r²SCAN's 6% and HISS's 3%. HSE06's changes between metals were off by 22% of the measured changes, within our bar of 50%. In crystalline ZnO, the (0/−1) level's depth under the conduction edge was compared with a measured optical threshold. HSE06's was 45% too shallow (0.95 eV), which misses our bar of 0.3 eV, r²SCAN's 72%, DD-PBE0's 30% and HISS's 27%, though a threshold can overstate a level's depth. There HSE06 puts most of the neutral form's hole on N, as is observed. The level's change between oxides is unchecked. HSE06's gap of amorphous InGaZnO₄ is 21% under measured ones, and DD-PBE0's and HISS's are 8 to 9% over."], "members": [{"member": "In:Ga:Zn = 3:1:1, cooled at 10 K/ps", "note": "Over 15 of 16 sites, with a standard error of about 0.13.", "r²SCAN": 5.08, "HSE06": 5.14, "DD-PBE0": 5.5, "HISS": 5.76, "HSE06, relaxed": 5.16}, {"member": "In:Ga:Zn = 2:2:1, cooled at 10 K/ps", "note": "Over 15 of 16 sites, with a standard error of about 0.11.", "r²SCAN": 5.43, "HSE06": 5.56, "DD-PBE0": 6.02, "HISS": 6.23, "HSE06, relaxed": 5.59}], "agreement": {"margin": 0.18, "all methods": {"on_each_member's_sign": {"agree": 2, "disagree": 0}, "on_each_pair's_order": {"agree": 1, "disagree": 0}}, "HSE06 against r²SCAN": {"on_each_member's_sign": {"agree": 2, "disagree": 0}, "on_each_pair's_order": {"agree": 1, "disagree": 0}, "mean_difference": 0.095, "mean_absolute_difference_as_percent_of_the_mean_size": 1.8, "mean_absolute_difference_in_changes_between_members_as_percent_of_their_mean_size": 20.0}, "DD-PBE0 against r²SCAN": {"on_each_member's_sign": {"agree": 2, "disagree": 0}, "on_each_pair's_order": {"agree": 1, "disagree": 0}, "mean_difference": 0.505, "mean_absolute_difference_as_percent_of_the_mean_size": 9.6, "mean_absolute_difference_in_changes_between_members_as_percent_of_their_mean_size": 48.6}, "HISS against r²SCAN": {"on_each_member's_sign": {"agree": 2, "disagree": 0}, "on_each_pair's_order": {"agree": 1, "disagree": 0}, "mean_difference": 0.74, "mean_absolute_difference_as_percent_of_the_mean_size": 14.1, "mean_absolute_difference_in_changes_between_members_as_percent_of_their_mean_size": 34.3}, "HSE06, relaxed against r²SCAN": {"on_each_member's_sign": {"agree": 2, "disagree": 0}, "on_each_pair's_order": {"agree": 1, "disagree": 0}, "mean_difference": 0.12, "mean_absolute_difference_as_percent_of_the_mean_size": 2.3, "mean_absolute_difference_in_changes_between_members_as_percent_of_their_mean_size": 22.9}}}, {"quantity": "the mean over sites of the formation energy at charge 0, in eV", "methods_and_checks": ["Plane-wave PAW DFT in our DFT code, in periodic amorphous cells of about 72 metal atoms that a learned potential quenched and r²SCAN relaxed. r²SCAN found the structures, and the hybrids are single points there. DD-PBE0 has 1/ε∞ of exact exchange, and HISS is a double range-separated hybrid. Each site is an O that was chosen at random, apart from its cell's others. \"HSE06, relaxed\" is no single point, but has each structure converged again in HSE06. At each charge DFT relaxed starting structures about the site. Where a first round of those gave a form of the wanted sort, with an even number of electrons, a learned potential proposed more. The lowest form of that sort was taken, which needn't be the lowest in the cell. Where hops were searched, it then settled, step by step, into any lower minimum that it reaches with its charge kept, either over less than 0.2 eV or, if that minimum is no hop away, by a way no higher than its lowest hop. The film wasn't annealed about it. At −1 it's the ion N³⁻ at the chosen O's site, or within 2.5 Å of it. At 0 that N has one hole, and at +1 it's bonded to a neighbouring O, wherever the two then lie. A lone N with two holes, or one that is bonded to several O, wasn't searched. A single hole counts as trapped if two atoms have at least 0.45 of its spin in r²SCAN, by Hirshfeld's moments. r²SCAN tends to spread a hole, and to distort the film too little about it. It may find none where a hybrid would, and the hybrids' single points may bind one too weakly. That, or a missed form, would make the correlation energy U too low. A formation energy has the Fermi level at the same method's conduction edge, counts N from ½N₂ and O from ½O₂ at rest, and has Kumagai and Oba's correction for a charge's images. A level (q/q′) is the Fermi level at which those charges' lowest forms tie. Unless they say otherwise, levels are counted from the same method's conduction edge in the perfect cell, with its atoms at rest, so a positive one is in the band. The valence edge is that cell's highest filled level, and a level under it means that the holes would rather be in the band. Two charges' forms may lie at different places, and what is calculated from both then includes the energy of that move. A site that has no such form, as one that traps nothing, has no value. Two sites that lead to one form count once. The methods share their sites, so they can agree on a difference that is only the sites' scatter. At 30 sites of ten such defects in three compositions, r²SCAN's search was repeated with up to twice the starts and other random shakes. Of their 55 forms, 51 kept their energy within 0.05 eV. The other four differed by 0.3 to 0.5 eV (20 to 35% of r²SCAN's mean gap), two each way, so a search can miss a lower form. In cells four times as large, relaxed again in r²SCAN at the lower cutoff and with no new search, 55 formation energies moved by 0.13 eV, and 39 levels by 0.12 (root mean squares; both about 9% of that gap). Those of charged added O, of two holes and of two trapped electrons moved by up to 0.5. At the same structures, 16 r²SCAN levels differed in VASP by 0.04 eV, and 47 formation energies by 0.08 (root mean squares; 3 and 6% of that gap). From each method's conduction edge, 27 two-electron levels of added O, and of N, F or Cl in an O's place, lay on average 0.60 eV higher in r²SCAN than in the RPA with G₀W₀'s edge, and 0.42 higher in HSE06 (20 and 14% of G₀W₀'s gap). DD-PBE0's and HISS's differed from the RPA's by 2 and 4% of it (root mean squares). No energy or level of this defect in an amorphous film was compared with a measurement, so those and their trends with composition are unchecked. In crystals, the enthalpies of making Zn₃N₂, GaN and InN from their metals' oxides and N₂, with O₂ given off, were compared with measured ones, at 298 K and with r²SCAN's harmonic modes. HSE06's were 8% too low (0.39 eV for each N; a root mean square), which misses our bar of 0.2 eV, DD-PBE0's 8%, r²SCAN's 6% and HISS's 3%. HSE06's changes between metals were off by 22% of the measured changes, within our bar of 50%. In crystalline ZnO, the (0/−1) level's depth under the conduction edge was compared with a measured optical threshold. HSE06's was 45% too shallow (0.95 eV), which misses our bar of 0.3 eV, r²SCAN's 72%, DD-PBE0's 30% and HISS's 27%, though a threshold can overstate a level's depth. There HSE06 puts most of the neutral form's hole on N, as is observed. The level's change between oxides is unchecked. HSE06's gap of amorphous InGaZnO₄ is 21% under measured ones, and DD-PBE0's and HISS's are 8 to 9% over."], "members": [{"member": "In:Ga:Zn = 3:1:1, cooled at 10 K/ps", "note": "Over 15 of 16 sites, with a standard error of about 0.07.", "r²SCAN": 4.59, "HSE06": 4.65, "DD-PBE0": 4.66, "HISS": 4.73, "HSE06, relaxed": 4.64}, {"member": "In:Ga:Zn = 2:2:1, cooled at 10 K/ps", "note": "Over 15 of 16 sites, with a standard error of about 0.05.", "r²SCAN": 4.63, "HSE06": 4.7, "DD-PBE0": 4.7, "HISS": 4.78, "HSE06, relaxed": 4.69}], "agreement": {"margin": 0.1, "all methods": {"on_each_member's_sign": {"agree": 2, "disagree": 0}, "on_each_pair's_order": {"agree": 0, "disagree": 0, "too_close_to_tell": 1}}, "HSE06 against r²SCAN": {"on_each_member's_sign": {"agree": 2, "disagree": 0}, "on_each_pair's_order": {"agree": 0, "disagree": 0, "too_close_to_tell": 1}, "mean_difference": 0.065, "mean_absolute_difference_as_percent_of_the_mean_size": 1.4, "mean_absolute_difference_in_changes_between_members_as_percent_of_their_mean_size": null}, "DD-PBE0 against r²SCAN": {"on_each_member's_sign": {"agree": 2, "disagree": 0}, "on_each_pair's_order": {"agree": 0, "disagree": 0, "too_close_to_tell": 1}, "mean_difference": 0.07, "mean_absolute_difference_as_percent_of_the_mean_size": 1.5, "mean_absolute_difference_in_changes_between_members_as_percent_of_their_mean_size": null}, "HISS against r²SCAN": {"on_each_member's_sign": {"agree": 2, "disagree": 0}, "on_each_pair's_order": {"agree": 0, "disagree": 0, "too_close_to_tell": 1}, "mean_difference": 0.145, "mean_absolute_difference_as_percent_of_the_mean_size": 3.1, "mean_absolute_difference_in_changes_between_members_as_percent_of_their_mean_size": null}, "HSE06, relaxed against r²SCAN": {"on_each_member's_sign": {"agree": 2, "disagree": 0}, "on_each_pair's_order": {"agree": 0, "disagree": 0, "too_close_to_tell": 1}, "mean_difference": 0.055, "mean_absolute_difference_as_percent_of_the_mean_size": 1.2, "mean_absolute_difference_in_changes_between_members_as_percent_of_their_mean_size": null}}}, {"quantity": "the mean over sites of the formation energy at charge −1, in eV", "methods_and_checks": ["Plane-wave PAW DFT in our DFT code, in periodic amorphous cells of about 72 metal atoms that a learned potential quenched and r²SCAN relaxed. r²SCAN found the structures, and the hybrids are single points there. DD-PBE0 has 1/ε∞ of exact exchange, and HISS is a double range-separated hybrid. Each site is an O that was chosen at random, apart from its cell's others. \"HSE06, relaxed\" is no single point, but has each structure converged again in HSE06. At each charge DFT relaxed starting structures about the site. Where a first round of those gave a form of the wanted sort, with an even number of electrons, a learned potential proposed more. The lowest form of that sort was taken, which needn't be the lowest in the cell. Where hops were searched, it then settled, step by step, into any lower minimum that it reaches with its charge kept, either over less than 0.2 eV or, if that minimum is no hop away, by a way no higher than its lowest hop. The film wasn't annealed about it. At −1 it's the ion N³⁻ at the chosen O's site, or within 2.5 Å of it. At 0 that N has one hole, and at +1 it's bonded to a neighbouring O, wherever the two then lie. A lone N with two holes, or one that is bonded to several O, wasn't searched. A single hole counts as trapped if two atoms have at least 0.45 of its spin in r²SCAN, by Hirshfeld's moments. r²SCAN tends to spread a hole, and to distort the film too little about it. It may find none where a hybrid would, and the hybrids' single points may bind one too weakly. That, or a missed form, would make the correlation energy U too low. A formation energy has the Fermi level at the same method's conduction edge, counts N from ½N₂ and O from ½O₂ at rest, and has Kumagai and Oba's correction for a charge's images. A level (q/q′) is the Fermi level at which those charges' lowest forms tie. Unless they say otherwise, levels are counted from the same method's conduction edge in the perfect cell, with its atoms at rest, so a positive one is in the band. The valence edge is that cell's highest filled level, and a level under it means that the holes would rather be in the band. Two charges' forms may lie at different places, and what is calculated from both then includes the energy of that move. A site that has no such form, as one that traps nothing, has no value. Two sites that lead to one form count once. The methods share their sites, so they can agree on a difference that is only the sites' scatter. At 30 sites of ten such defects in three compositions, r²SCAN's search was repeated with up to twice the starts and other random shakes. Of their 55 forms, 51 kept their energy within 0.05 eV. The other four differed by 0.3 to 0.5 eV (20 to 35% of r²SCAN's mean gap), two each way, so a search can miss a lower form. In cells four times as large, relaxed again in r²SCAN at the lower cutoff and with no new search, 55 formation energies moved by 0.13 eV, and 39 levels by 0.12 (root mean squares; both about 9% of that gap). Those of charged added O, of two holes and of two trapped electrons moved by up to 0.5. At the same structures, 16 r²SCAN levels differed in VASP by 0.04 eV, and 47 formation energies by 0.08 (root mean squares; 3 and 6% of that gap). From each method's conduction edge, 27 two-electron levels of added O, and of N, F or Cl in an O's place, lay on average 0.60 eV higher in r²SCAN than in the RPA with G₀W₀'s edge, and 0.42 higher in HSE06 (20 and 14% of G₀W₀'s gap). DD-PBE0's and HISS's differed from the RPA's by 2 and 4% of it (root mean squares). No energy or level of this defect in an amorphous film was compared with a measurement, so those and their trends with composition are unchecked. In crystals, the enthalpies of making Zn₃N₂, GaN and InN from their metals' oxides and N₂, with O₂ given off, were compared with measured ones, at 298 K and with r²SCAN's harmonic modes. HSE06's were 8% too low (0.39 eV for each N; a root mean square), which misses our bar of 0.2 eV, DD-PBE0's 8%, r²SCAN's 6% and HISS's 3%. HSE06's changes between metals were off by 22% of the measured changes, within our bar of 50%. In crystalline ZnO, the (0/−1) level's depth under the conduction edge was compared with a measured optical threshold. HSE06's was 45% too shallow (0.95 eV), which misses our bar of 0.3 eV, r²SCAN's 72%, DD-PBE0's 30% and HISS's 27%, though a threshold can overstate a level's depth. There HSE06 puts most of the neutral form's hole on N, as is observed. The level's change between oxides is unchecked. HSE06's gap of amorphous InGaZnO₄ is 21% under measured ones, and DD-PBE0's and HISS's are 8 to 9% over."], "members": [{"member": "In:Ga:Zn = 3:1:1, cooled at 10 K/ps", "note": "Over 16 of 16 sites, with a standard error of about 0.06.", "r²SCAN": 4.39, "HSE06": 4.16, "DD-PBE0": 3.84, "HISS": 3.97, "HSE06, relaxed": 4.11}, {"member": "In:Ga:Zn = 2:2:1, cooled at 10 K/ps", "note": "Over 15 of 16 sites, with a standard error of about 0.08.", "r²SCAN": 4.14, "HSE06": 3.91, "DD-PBE0": 3.53, "HISS": 3.75, "HSE06, relaxed": 3.86}], "agreement": {"margin": 0.12, "all methods": {"on_each_member's_sign": {"agree": 2, "disagree": 0}, "on_each_pair's_order": {"agree": 1, "disagree": 0}}, "HSE06 against r²SCAN": {"on_each_member's_sign": {"agree": 2, "disagree": 0}, "on_each_pair's_order": {"agree": 1, "disagree": 0}, "mean_difference": -0.23, "mean_absolute_difference_as_percent_of_the_mean_size": 5.4, "mean_absolute_difference_in_changes_between_members_as_percent_of_their_mean_size": 0.0}, "DD-PBE0 against r²SCAN": {"on_each_member's_sign": {"agree": 2, "disagree": 0}, "on_each_pair's_order": {"agree": 1, "disagree": 0}, "mean_difference": -0.58, "mean_absolute_difference_as_percent_of_the_mean_size": 13.6, "mean_absolute_difference_in_changes_between_members_as_percent_of_their_mean_size": 24.0}, "HISS against r²SCAN": {"on_each_member's_sign": {"agree": 2, "disagree": 0}, "on_each_pair's_order": {"agree": 1, "disagree": 0}, "mean_difference": -0.405, "mean_absolute_difference_as_percent_of_the_mean_size": 9.5, "mean_absolute_difference_in_changes_between_members_as_percent_of_their_mean_size": 12.0}, "HSE06, relaxed against r²SCAN": {"on_each_member's_sign": {"agree": 2, "disagree": 0}, "on_each_pair's_order": {"agree": 1, "disagree": 0}, "mean_difference": -0.28, "mean_absolute_difference_as_percent_of_the_mean_size": 6.6, "mean_absolute_difference_in_changes_between_members_as_percent_of_their_mean_size": 0.0}}}]}